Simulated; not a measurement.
{"formula": "MgSnO3", "space_group": "R3c", "property": "electronic permittivity and Born charges", "method": {"name": "HSE06 perturbation theory, with the ions held, on the structure from r²SCAN", "program": "dft", "known_error": "In our tests of HSE06 on 19 crystals without moments, the electronic permittivity was typically 2% from the measured one, and at worst 35% too low."}, "notes": ["The indices and the reflectance, at normal incidence, hold well below the gap and above the vibrations, and the polarisability is by Clausius and Mossotti's relation. A single permittivity is a mean over directions, and the single index and the reflectance follow from the mean electronic permittivity. The principal indices are listed lowest first, and the birefringence is their spread.", "Tensors have x along a and y in the plane of a and b, and a Born tensor is that of the atom at its site's listed position, with a row for each direction of the field.", "The structure's stability wasn't tested in HSE06.", "The values leave out spin–orbit coupling.", "The remaining notes are on the crystal's structure and ground state.", "The gap in r²SCAN is typically 20 to 30% too narrow, by our tests."], "structure": {"cell": {"a": 5.239, "c": 14.04}, "sites": [["Mg", "6a", 0, 0, 0], ["Sn", "6a", 0, 0, 0.209], ["O", "18b", 0.0355, 0.3634, 0.2741]], "relaxed_in": "r²SCAN", "starting_structure": "a calculated one from the Alexandria database"}, "values": {"electronic_permittivity": 3.61, "refractive_index": 1.9, "principal_refractive_indices": [1.893, 1.902, 1.902], "birefringence": 0.008, "reflectance_below_the_gap": 0.096, "electronic_polarisability_Å3_per_formula_unit": 6.17, "electronic_permittivity_tensor": [[3.62, 0, 0], [0, 3.62, 0], [0, 0, 3.58]], "born_charges_e": [{"site": "Mg", "mean": 2.07, "tensor": [[2.1, 0.16, 0], [-0.16, 2.1, 0], [0, 0, 1.99]]}, {"site": "Sn", "mean": 4.21, "tensor": [[4.16, 0.5, 0], [-0.5, 4.16, 0], [0, 0, 4.3]]}, {"site": "O", "mean": -2.09, "tensor": [[-1.85, -0.02, 0.11], [-0.05, -2.32, -0.52], [0.18, -0.56, -2.1]]}]}, "ground_state": {"method": "r²SCAN", "program": "dft", "energy_above_hull_meV_per_atom": 6, "magnetic_order": "none"}, "run_times": {"this_property": ["HSE06 single point (10 atoms, 25 k-points): 5 s on 16 vCPUs (AMD EPYC).", "HSE06 DFPT permittivity and Born charges with their ground state, 2 runs (10 atoms): 74 s (25 k-points) and 2.4 min (108 k-points) on 16 vCPUs (AMD EPYC).", "Together these used 59 vCPU-minutes."]}}